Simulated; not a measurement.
{"formula": "W3O8", "space_group": "P2/c", "property": "effective masses", "method": {"name": "r²SCAN+U without spin–orbit coupling or phonons, as the bare bands' conductivity masses, averaged over each edge's carriers at 300 K", "program": "The DFT code and BoltzTraP2 26.3.1"}, "notes": ["A carrier's mass is the harmonic mean over directions.", "The distance to the next band is the least at one k-point, among the states within 0.1 eV of the edge.", "Spin–orbit coupling on its heavy atoms can change the masses markedly.", "The moments are held in their order, which a real crystal may have lost at 300 K. Another order, even of nearly the same energy, can halve or double a heavy mass.", "These masses can depend strongly on the U, and with the same U two codes differed by a quarter in one of our tests. Real carriers in such a crystal may hop as small polarons, which are left out.", "The remaining notes are on the crystal's structure and ground state.", "The gap in r²SCAN+U may be too narrow, but a U on Mo or W can also open a gap in a crystal that is really a metal.", "The magnetic orders were compared without spin–orbit coupling, which is strong on W, and can change which is lowest.", "r²SCAN+U can choose the wrong magnetic order, or give one to a crystal that really has none."], "caution": "Some of these results are doubtful; see the notes after them.", "structure": {"cell": {"a": 4.915, "b": 5.794, "c": 10.591, "beta": 117.16}, "sites": [["W", "2e", 0, 0.162, 0.25], ["W", "4g", 0.2499, 0.3222, 0.987], ["O", "4g", 0.0017, 0.0972, 0.8782], ["O", "4g", 0.0228, 0.3928, 0.1054], ["O", "4g", 0.4536, 0.1589, 0.3707], ["O", "4g", 0.4522, 0.392, 0.8894]], "relaxed_in": "r²SCAN+U (U = 3 eV on W)", "starting_structure": "a calculated one from the Materials Project"}, "values": {"electron_mass_mₑ": 8.3, "electron_masses_by_direction_mₑ": {"at 24° from the normal to the bc plane": 5.6, "along b": 7.7, "at 5° from [10−1]": 18}, "electron_density_of_states_mass_mₑ": 11, "effective_density_of_conduction_states_at_300_K_per_cm3": 9.3e+20, "distance_to_the_next_conduction_band_of_its_spin_eV": 0.0, "hole_mass_mₑ": 4.3, "hole_masses_by_direction_mₑ": {"at 28° from [101]": 2.8, "along b": 4.0, "at 15° from [10−1]": 12}, "hole_density_of_states_mass_mₑ": 5.5, "effective_density_of_valence_states_at_300_K_per_cm3": 3.3e+20, "distance_to_the_next_valence_band_of_its_spin_eV": 0.0}, "ground_state": {"method": "r²SCAN+U", "program": "dft", "energy_above_hull_meV_per_atom": 88, "magnetic_order": "antiferromagnetic"}, "notes_on_the_results": {"notes": ["The magnetic cell is twice as large as the crystal's primitive cell. That folds the bands, so the next band can be the same one, brought from another wavevector.", "The remaining notes are on the crystal's structure and ground state.", "Another structure of this formula, one from the Materials Project in space group Cmmm, lies 73 meV per atom below the crystal.", "Another structure of this formula, one from the Materials Project in space group Pbam, lies 61 meV per atom below the crystal."], "on_the_method": {"known_error": "We have no test on magnets or on bands as narrow as its electrons' and holes', whose masses depend strongly on the functional and the U, and whose real carriers often hop as small polarons."}}, "run_times": {"this_property": ["r²SCAN+U single point with band energies, 7 runs (44 atoms, 96 k-points, spin-polarised): from 41 s (bands at 38 k-points) to 8.0 min (bands at 320 k-points) on 16 vCPUs, summing to 20 min.", "BoltzTraP2, band interpolation and Boltzmann transport (44 atoms, 16 bands, 635 irreducible k-points): 15 s on 4 vCPUs (AMD EPYC).", "Together these used 5.4 vCPU-hours."]}}